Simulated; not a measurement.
{"material": "amorphous SiO₂/largely crystalline HfO₂ with an oxide layer of 50% Pr and 50% Ti, at 3.6×10¹⁴ cations/cm²", "family": "thinner and thicker dipole layers between amorphous silica and largely crystalline hafnia", "design": {"dopant": "Pr", "codopant": "Ti", "share": 50, "cations": 4}, "added_cations_1e14_per_cm2": {"Pr": 1.81, "Ti": 1.81}, "method": "Learned potentials made this structure. NEP89 quenched the two films, and PET-MAD relaxed them, and then, with every mass set to 25 u, melted the middle of the stack at 5000 K, held it at 3200 K for 4.5 ps, cooled it to 1400 K in 9 ps and then to 100 K, and relaxed it. r²SCAN in our DFT code at 500 eV (PAW, Γ point, dipole correction) then relaxed it for up to 12 steps, towards 0.12 eV/Å. Atoms tagged 0 stayed where the potentials put them, and those tagged 2 moved as one body. The undoped stacks' and crystalline oxides' values were calculated beforehand in our DFT code, with the same PAW files. A threshold shift is the vacuum step of a blank, which is the same stack with a layer of HfO₂, less this stack's. The learned potential is poor for open 4f shells, so it melted La in place of Pr, and only the DFT relaxation tells the two apart. There Pr is trivalent, with its 4f electrons held in the core, so their levels are left out of the gap. The blank's layer has as many cations as this one. What HSE06 adds to the blank is taken from a blank with eight. No cell was tested for whether bonds still join the silica to the hafnia.", "check_against_measurements": "At this dose the method failed its check. With La, Al and Y, mean shifts from the blank were 0.165 V off, where predicting no shift gives 0.166, though the three came out in the measured order. From the stack with no layer, which wasn't the check's zero, they were 0.05 V off. The measured values were interpolated or scaled from other doses, and the other elements and quantities are unchecked at this one. No measured shift was compared for Pr. Measured with Ti alone, in other stacks: about +0.25 V for 1 nm of its oxide (Maeng et al., Applied Physics Letters 96, 082905, 2010).", "limits": "There is no silicon channel, gate metal or fixed charge, and the layer was put at the interface by hand. The potentials have no explicit long-range electrostatics. PET-MAD's energies favour large dipoles more than r²SCAN's do, so it probably exaggerates differences between layers. The slab's free faces can set its gap. The melt's height is fixed by an assumed volume for each oxide, which the added thickness mostly repeats.", "note": "This is one small glass. Its step scatters from glass to glass by 0.6 to 1.2 V, depending on the layer, so only the mean of many is a prediction. A state's shares are as our DFT code divides it among the atoms, and another division would give other shares.", "caution": "Some of these results are doubtful; see the notes after them.", "zero_of_the_shifts": "The blank only adds HfO₂ to HfO₂, which should shift nothing, yet its vacuum step lies 0.21 ± 0.05 V from that of the stack with no layer, for an unknown cause. So the zero of these shifts is unsure by about that much, and those from the blank were mostly more negative than the measured ones.", "threshold_shift_of_all_cells_V": {"mean": -0.266, "standard_error": 0.067, "cells": 128, "mean_from_the_stack_with_no_layer": -0.053}, "r2SCAN": {"vacuum_step_hafnia_less_silica_eV": -1.354, "slab_gap_eV": 3.333, "highest_filled_state_shares": {"Si": 0.03, "O": 0.95, "Hf": 0.0, "Pr": 0.0, "Ti": 0.01}, "lowest_empty_state_shares": {"Si": 0.0, "O": 0.19, "Hf": 0.04, "Pr": 0.0, "Ti": 0.76}, "threshold_shift_V": 0.02, "largest_force_left_eV_per_angstrom": 0.119, "dopants": {"Pr": {"effective_coordination_number": 4.95, "oxygen_bond_angstrom": 2.4, "share_of_its_oxygens_on_Si": 0.73, "share_of_its_oxygens_on_Hf": 0.55}, "Ti": {"effective_coordination_number": 5.26, "oxygen_bond_angstrom": 1.932, "share_of_its_oxygens_on_Si": 0.55, "share_of_its_oxygens_on_Hf": 0.45}}, "Si_O_Si_bridges": 40, "oxygens_on_one_Si": 16, "O_O_bonds": 0}, "structure_from_the_learned_potentials": {"cell_angstrom": [10.5, 10.5, 28.0], "elements": "Si O O Si Si O O O O Si O O O Si O Si O Si O O O O Si O Si Si Si Si O O Si O O O Si Si Si Si O O O O Si O O O Si O O O O O O O O Si O O O O O O O O O Si O Si O Si O Si O O O Hf O O Hf O Hf Hf Hf O O Hf Hf O Hf O O O Hf O Hf O O O O O Hf Hf O O Hf O Hf O O O O O O Hf Hf O O Hf O O O O O Hf O Hf O O O Hf O Hf O O O Hf Hf O O Hf O O O O O O O O Pr Pr O Ti Ti O O", "tags": "01111010111010101101110001110011001101001000010100111111110111100010000121221121212121122221121111212221221111211112212212112222221221121211212111111111111", "positions_angstrom": [[6.169, 8.598, 8.498], [1.187, 9.838, 11.517], [9.586, 3.13, 9.769], [10.154, 9.873, 10.878], [9.467, 3.678, 13.967], [3.147, 6.063, 6.738], [3.018, 5.3, 10.66], [7.966, 6.501, 5.995], [5.458, 8.15, 9.865], [8.162, 8.109, 12.212], [9.173, 4.132, 12.383], [3.481, 0.656, 8.158], [9.068, 4.818, 15.115], [1.668, 5.991, 7.428], [6.538, 8.545, 12.31], [1.436, 3.488, 6.129], [2.115, 8.402, 13.675], [0.587, 0.358, 15.485], [7.749, 8.847, 8.689], [4.327, 3.001, 17.044], [4.997, 1.234, 10.187], [1.538, 7.278, 11.483], [9.06, 3.06, 6.475], [9.16, 4.525, 7.119], [2.323, 1.757, 8.346], [10.207, 3.769, 11.144], [4.217, 5.086, 11.691], [1.655, 6.083, 10.402], [2.502, 4.258, 5.116], [5.231, 5.897, 5.338], [8.843, 7.874, 9.385], [8.762, 2.291, 14.276], [0.892, 1.212, 8.867], [1.892, 6.64, 8.908], [5.247, 7.97, 11.448], [3.792, 5.539, 14.658], [6.396, 6.218, 6.482], [2.187, 8.643, 12.083], [6.425, 4.864, 7.419], [9.197, 1.808, 7.508], [8.262, 7.291, 10.792], [5.918, 7.503, 7.338], [6.14, 3.351, 6.842], [2.119, 2.193, 6.793], [5.834, 2.175, 7.912], [2.954, 2.725, 9.518], [3.899, 4.96, 5.766], [3.82, 8.73, 11.793], [10.445, 3.09, 5.534], [4.702, 3.563, 6.093], [5.663, 1.968, 14.874], [3.194, 1.909, 12.129], [0.353, 5.185, 10.644], [3.512, 4.989, 13.154], [5.196, 6.369, 11.729], [3.965, 2.366, 10.792], [4.865, 3.689, 11.21], [9.418, 0.618, 10.121], [7.493, 2.953, 5.96], [0.204, 6.253, 16.898], [9.028, 9.518, 12.032], [10.183, 8.69, 9.759], [0.813, 2.758, 11.716], [9.209, 6.753, 8.326], [0.376, 6.528, 6.508], [5.028, 0.92, 8.576], [8.82, 7.379, 13.466], [9.854, 1.72, 8.991], [5.696, 10.062, 8.076], [9.309, 6.097, 6.878], [1.32, 4.409, 7.489], [4.485, 2.876, 15.39], [7.338, 10.146, 21.066], [7.227, 5.99, 17.14], [2.084, 2.41, 22.832], [5.588, 3.782, 21.356], [7.357, 3.456, 17.232], [1.886, 6.262, 18.903], [3.84, 6.365, 22.459], [2.044, 1.013, 19.158], [2.088, 3.78, 21.359], [3.622, 8.754, 15.144], [9.087, 9.032, 21.359], [5.509, 8.723, 19.088], [5.59, 5.22, 22.883], [7.433, 2.098, 18.706], [0.198, 7.426, 18.764], [7.336, 7.62, 20.875], [0.34, 6.367, 22.459], [0.335, 7.619, 20.875], [9.087, 7.662, 22.832], [5.617, 6.209, 19.077], [2.083, 10.031, 17.775], [5.589, 10.47, 22.882], [5.651, 4.741, 17.574], [3.546, 8.393, 17.132], [9.097, 3.461, 19.168], [9.213, 0.91, 18.692], [2.085, 7.66, 22.834], [1.874, 9.826, 15.688], [2.087, 9.031, 21.36], [7.339, 6.367, 22.458], [3.832, 7.619, 20.876], [5.711, 0.986, 18.981], [0.338, 1.118, 22.457], [0.338, 10.145, 21.069], [0.398, 2.263, 18.689], [7.351, 0.678, 17.053], [2.184, 3.526, 18.991], [8.978, 8.746, 19.246], [0.334, 2.368, 20.873], [0.254, 3.687, 17.236], [0.826, 1.127, 16.933], [1.858, 4.976, 17.355], [7.321, 7.327, 18.746], [9.088, 10.47, 22.882], [3.831, 2.368, 20.873], [8.962, 4.793, 17.27], [0.339, 4.896, 21.069], [2.088, 10.469, 22.883], [3.824, 5.62, 17.506], [5.585, 2.412, 22.828], [0.199, 9.028, 17.55], [3.805, 7.216, 18.811], [2.09, 5.219, 22.884], [3.838, 1.118, 22.457], [9.085, 2.412, 22.828], [3.838, 4.895, 21.069], [5.585, 7.661, 22.83], [9.088, 3.782, 21.357], [0.612, 3.856, 14.033], [7.338, 1.118, 22.455], [3.837, 10.144, 21.069], [9.067, 6.188, 18.862], [2.336, 5.555, 15.4], [5.587, 9.032, 21.358], [3.894, 2.03, 18.796], [7.333, 2.371, 20.872], [5.581, 3.511, 19.22], [5.674, 10.021, 17.482], [9.089, 5.22, 22.882], [7.466, 8.751, 17.27], [7.339, 4.897, 21.067], [4.931, 4.52, 15.291], [2.136, 8.698, 19.288], [3.032, 2.692, 14.752], [4.406, 7.019, 14.679], [0.859, 1.073, 14.074], [0.19, 6.477, 14.407], [7.403, 0.605, 14.563], [5.315, 9.716, 15.436], [8.959, 9.899, 17.564], [1.794, 2.45, 13.304], [9.561, 10.258, 15.643], [3.845, 0.463, 17.438]]}, "structure_after_r2SCAN": {"cell_angstrom": [10.5, 10.5, 28.0], "elements": "Si O O Si Si O O O O Si O O O Si O Si O Si O O O O Si O Si Si Si Si O O Si O O O Si Si Si Si O O O O Si O O O Si O O O O O O O O Si O O O O O O O O O Si O Si O Si O Si O O O Hf O O Hf O Hf Hf Hf O O Hf Hf O Hf O O O Hf O Hf O O O O O Hf Hf O O Hf O Hf O O O O O O Hf Hf O O Hf O O O O O Hf O Hf O O O Hf O Hf O O O Hf Hf O O Hf O O O O O O O O Pr Pr O Ti Ti O O", "tags": "01111010111010101101110001110011001101001000010100111111110111100010000121221121212121122221121111212221221111211112212212112222221221121211212111111111111", "positions_angstrom": [[6.169, 8.598, 8.498], [1.152, 9.798, 11.534], [9.533, 3.138, 9.708], [10.122, 9.867, 10.888], [9.379, 3.676, 13.851], [3.147, 6.063, 6.738], [2.968, 5.216, 10.596], [7.966, 6.501, 5.995], [5.418, 8.207, 9.864], [8.133, 8.07, 12.186], [9.092, 4.141, 12.276], [3.481, 0.656, 8.158], [8.989, 4.8, 14.999], [1.668, 5.991, 7.428], [6.508, 8.5, 12.31], [1.436, 3.488, 6.129], [1.996, 8.259, 13.646], [0.54, 0.355, 15.311], [7.749, 8.847, 8.689], [4.324, 2.945, 16.88], [5.002, 1.214, 10.188], [1.516, 7.225, 11.449], [9.06, 3.06, 6.475], [9.16, 4.525, 7.119], [2.323, 1.757, 8.346], [10.146, 3.792, 11.066], [4.197, 5.058, 11.6], [1.629, 6.045, 10.367], [2.502, 4.258, 5.116], [5.231, 5.897, 5.338], [8.836, 7.87, 9.378], [8.716, 2.274, 14.143], [0.892, 1.212, 8.867], [1.892, 6.64, 8.908], [5.214, 7.953, 11.437], [3.785, 5.543, 14.537], [6.396, 6.218, 6.482], [2.129, 8.581, 12.075], [6.425, 4.864, 7.419], [9.197, 1.808, 7.508], [8.232, 7.269, 10.763], [5.918, 7.503, 7.338], [6.14, 3.351, 6.842], [2.119, 2.193, 6.793], [5.834, 2.175, 7.912], [2.978, 2.731, 9.485], [3.899, 4.96, 5.766], [3.784, 8.69, 11.858], [10.445, 3.09, 5.534], [4.702, 3.563, 6.093], [5.574, 1.952, 14.64], [3.165, 1.9, 12.079], [0.292, 5.202, 10.574], [3.478, 4.975, 13.051], [5.168, 6.341, 11.62], [3.966, 2.354, 10.764], [4.88, 3.67, 11.156], [9.421, 0.632, 10.138], [7.493, 2.953, 5.96], [0.19, 6.224, 16.728], [8.96, 9.51, 12.009], [10.163, 8.695, 9.762], [0.775, 2.79, 11.612], [9.209, 6.753, 8.326], [0.376, 6.528, 6.508], [5.028, 0.92, 8.576], [8.816, 7.338, 13.404], [9.854, 1.72, 8.991], [5.696, 10.062, 8.076], [9.309, 6.097, 6.878], [1.32, 4.409, 7.489], [4.436, 2.862, 15.225], [7.296, 10.074, 20.877], [7.185, 5.955, 16.974], [2.042, 2.338, 22.642], [5.546, 3.709, 21.167], [7.316, 3.418, 17.064], [1.845, 6.209, 18.741], [3.798, 6.293, 22.27], [1.988, 0.96, 18.983], [2.046, 3.708, 21.169], [3.6, 8.74, 14.99], [9.045, 8.96, 21.17], [5.464, 8.659, 18.894], [5.549, 5.148, 22.693], [7.387, 2.05, 18.516], [0.167, 7.383, 18.57], [7.294, 7.548, 20.686], [0.298, 6.295, 22.27], [0.293, 7.547, 20.685], [9.046, 7.589, 22.643], [5.589, 6.154, 18.914], [2.037, 9.998, 17.596], [5.548, 10.398, 22.692], [5.619, 4.702, 17.417], [3.491, 8.349, 16.945], [9.048, 3.401, 18.989], [9.168, 0.866, 18.494], [2.043, 7.588, 22.645], [1.866, 9.876, 15.498], [2.045, 8.959, 21.171], [7.298, 6.294, 22.269], [3.791, 7.547, 20.686], [5.681, 0.922, 18.802], [0.296, 1.045, 22.267], [0.296, 10.072, 20.879], [0.352, 2.217, 18.503], [7.305, 0.641, 16.85], [2.153, 3.468, 18.806], [8.942, 8.701, 19.054], [0.292, 2.296, 20.683], [0.212, 3.66, 17.075], [0.768, 1.108, 16.764], [1.83, 4.926, 17.202], [7.283, 7.281, 18.557], [9.046, 10.398, 22.693], [3.789, 2.296, 20.684], [8.916, 4.752, 17.108], [0.298, 4.824, 20.88], [2.047, 10.397, 22.694], [3.792, 5.573, 17.361], [5.543, 2.339, 22.638], [0.168, 8.992, 17.356], [3.769, 7.167, 18.632], [2.049, 5.146, 22.695], [3.796, 1.045, 22.268], [9.043, 2.339, 22.639], [3.796, 4.823, 20.88], [5.544, 7.589, 22.641], [9.046, 3.71, 21.167], [0.534, 3.901, 13.914], [7.297, 1.046, 22.266], [3.795, 10.072, 20.88], [9.036, 6.146, 18.688], [2.339, 5.546, 15.277], [5.545, 8.96, 21.169], [3.853, 1.969, 18.615], [7.291, 2.299, 20.683], [5.543, 3.444, 19.044], [5.644, 9.979, 17.312], [9.047, 5.148, 22.693], [7.434, 8.716, 17.084], [7.297, 4.825, 20.877], [4.909, 4.506, 15.158], [2.099, 8.645, 19.093], [2.941, 2.725, 14.666], [4.407, 7.015, 14.529], [0.781, 1.097, 13.912], [0.216, 6.399, 14.296], [7.327, 0.566, 14.402], [5.29, 9.703, 15.272], [8.923, 9.862, 17.37], [1.735, 2.484, 13.201], [9.516, 10.241, 15.466], [3.808, 0.41, 17.278]]}, "notes_on_the_results": {"known_limit": "Where our DFT code holds a lanthanide's 4f shell in the core, it uses pslibrary's PAW files with an added f projector. That projector was set by agreement with VASP, so a repeat in VASP isn't wholly independent. "}, "run_times": ["melt and quench of 2 cells with the learned potential PET-MAD, 64 runs (155 atoms): 2,982 to 7,378 s each on 4 vCPUs (AMD EPYC, Intel Xeon).", "r²SCAN relaxation in our DFT code, 128 runs (155 atoms): 131 to 1,157 s each on 16 vCPUs (AMD EPYC, Intel Xeon).", "HSE06 single point in our DFT code, 4 runs (155 atoms): 582 to 663 s each on 16 vCPUs (AMD EPYC)."]}